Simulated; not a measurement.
{"formula": "RbAgZnCl4", "space_group": "P2_1/m", "property": "electric field gradients and quadrupole couplings", "method": {"name": "r²SCAN+rVV10", "program": "dft", "known_error": "In our tests on 74 crystals, 83 quadrupole couplings of various elements lay typically 10% from the measured ones, and within 25% four times in five, though small ones can be far off."}, "notes": ["The gradients are for atoms at rest. Vzz is the tensor's principal value of largest size. A coupling is the size of eQVzz/h, for the isotope's tabulated quadrupole moment Q (Stone, IAEA, INDC(NDS)-0833, 2021). A site's number counts its element's sites in the structure's order.", "The remaining notes are on the crystal's structure and ground state.", "r²SCAN+rVV10 puts Cu's and Ag's filled d levels too high, so such a compound's gap is typically 1 to 2 eV too narrow, and can close."], "caution": "Some of these results are doubtful; see the notes after them.", "structure": {"cell": {"a": 6.188, "b": 6.965, "c": 8.809, "beta": 107.67}, "sites": [["Rb", "2e", 0.2458, 0.25, 0.4331], ["Ag", "2e", 0.3156, 0.25, 0.9684], ["Zn", "2e", 0.7094, 0.25, 0.8194], ["Cl", "2e", 0.8509, 0.25, 0.6131], ["Cl", "2e", 0.9618, 0.25, 0.0615], ["Cl", "4f", 0.4582, -0.0006, 0.7819]], "relaxed_in": "r²SCAN+rVV10", "starting_structure": "a calculated one from the Alexandria database"}, "values": {"sites": {"Rb": {"Vzz_1e21_V_per_m2": -1.83, "asymmetry": 0.23, "isotope": "87Rb", "quadrupole_coupling_size_MHz": 5.9, "highest_NQR_line_MHz": 2.98}, "Ag": {"Vzz_1e21_V_per_m2": -4.99, "asymmetry": 0.73}, "Zn": {"Vzz_1e21_V_per_m2": 2.09, "asymmetry": 0.84, "isotope": "67Zn", "quadrupole_coupling_size_MHz": 6.16, "highest_NQR_line_MHz": 1.67}, "Cl1": {"Vzz_1e21_V_per_m2": 10.3, "asymmetry": 0.08, "Vzz_axis": "towards a neighbouring Zn", "isotope": "35Cl", "quadrupole_coupling_size_MHz": 20.3, "highest_NQR_line_MHz": 10.1}, "Cl2": {"Vzz_1e21_V_per_m2": -9.74, "asymmetry": 0.91, "Vzz_axis": "along b", "isotope": "35Cl", "quadrupole_coupling_size_MHz": 19.2, "highest_NQR_line_MHz": 10.9}, "Cl3": {"Vzz_1e21_V_per_m2": 6.02, "asymmetry": 0.37, "Vzz_axis": "towards a neighbouring Zn", "isotope": "35Cl", "quadrupole_coupling_size_MHz": 11.9, "highest_NQR_line_MHz": 6.08}}}, "ground_state": {"method": "r²SCAN+rVV10", "program": "dft", "energy_above_hull_meV_per_atom": 17, "magnetic_order": "none"}, "notes_on_the_results": {"notes": ["By Löwdin's projections, Cl1's p orbital along the axis of Vzz holds 1.81 electrons, and the two across it 1.95 each on average; Cl2's p orbital along the axis of Vzz holds 1.97 electrons, and the two across it 1.84 each on average; Cl3's p orbital along the axis of Vzz holds 1.83 electrons, and the two across it 1.91 each on average. These counts move charge from anions to cations, so they compare only between sites with like neighbours, and to about 0.03 electron. In our tests an imbalance of under 0.2 electron followed the gradient poorly.", "Where the asymmetry is near 1, Vzz's sign and axis say little."]}, "run_times": {"this_property": ["r²SCAN+rVV10 single point with electric field gradients (14 atoms, 120 k-points): 11 s on 16 vCPUs (Intel Xeon).", "r²SCAN+rVV10 single point (14 atoms, 120 k-points): 26 s on 16 vCPUs (Intel Xeon).", "Together these used 9.9 vCPU-minutes."]}}